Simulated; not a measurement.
{"formula": "YPt4In", "space_group": "F-43m", "property": "plasma frequency and Fermi velocity", "method": {"name": "r²SCAN", "program": "The DFT code and BoltzTraP2 26.3.1", "known_error": "In our tests on 28 metals, its plasma frequencies missed the measured ones by 13% in the median and were mostly too high, most of all in the magnets Fe and FeSn, at 1.7 and 2.6 times the measured."}, "notes": ["BoltzTraP2 interpolated the bands from 72 irreducible k-points. The sums over the Fermi surface are at 300 K, without spin–orbit coupling. The plasma frequency is Drude's, unscreened. All electrons are taken to have one mean free path λ, which isn't calculated. Correlations that make electrons heavier are left out."], "values": {"plasma_frequency_eV": 3.62, "rms_fermi_velocity_1e5_m_per_s": 3.93, "resistivity_times_mean_free_path_1e-16_ohm_m2": 15.4}, "structure": {"cell": {"a": 7.588}, "sites": [["Y", "4a", 0, 0, 0], ["Pt", "16e", 0.6246, 0.6246, 0.6246], ["In", "4c", 0.25, 0.25, 0.25]], "relaxed_in": "r²SCAN", "starting_structure": "a calculated one from the Alexandria database"}, "ground_state": {"method": "r²SCAN", "program": "dft", "energy_above_hull_meV_per_atom": 42, "magnetic_order": "none"}, "notes_on_the_results": {"notes": ["On their own k-mesh, these sums have 0.59 states per eV and atom at the Fermi level."]}, "run_times": {"this_property": ["r²SCAN single point with band energies, 3 runs (6 atoms, 432 k-points): from 10 s (bands at 72 k-points) to 31 s (bands at 320 k-points) on 4 vCPUs, summing to 53 s.", "BoltzTraP2, band interpolation and Boltzmann transport, 2 runs (6 atoms, 3 bands): 6 s (35 irreducible k-points) and 7 s (72 irreducible k-points) on 4 vCPUs (Intel Xeon).", "Together these used 4.4 vCPU-minutes."]}}